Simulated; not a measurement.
{"formula": "Rb3DyCl6", "space_group": "P2_1/c", "property": "band gap", "method": {"name": "HSE06, without phonons or spin–orbit coupling", "program": "our DFT code"}, "notes": ["Real 4f levels can lie within the gap, and absorb light below it.", "Coordinates of k are in the reciprocal axes of the conventional cell.", "The remaining notes are on the crystal's structure and ground state.", "Dy is calculated as trivalent, with its 4f electrons held in the core, so their moment and levels are left out. Its PAW file is pslibrary's, regenerated with an added f projector that was set by agreement with VASP."], "structure": {"cell": {"a": 7.486, "b": 8.166, "c": 12.907, "beta": 123.24}, "sites": [["Rb", "2a", 0, 0, 0], ["Rb", "4e", 0.214, 0.0795, 0.746], ["Dy", "2d", 0.5, 0, 0.5], ["Cl", "4e", 0.1618, 0.1688, 0.4501], ["Cl", "4e", 0.2713, 0.7272, 0.4293], ["Cl", "4e", 0.3983, 0.0521, 0.273]], "relaxed_in": "r²SCAN+rVV10", "starting_structure": "a calculated one from the Alexandria database"}, "values": {"band_gap_eV": 6.75, "gap_type": "indirect", "valence_top_at": "zone-boundary point k = (0.5, 0, 0)", "conduction_bottom_at": "Γ", "least_direct_gap_eV": 6.86, "least_direct_gap_at": "Γ"}, "ground_state": {"method": "r²SCAN+rVV10", "program": "our DFT code", "energy_above_hull_meV_per_atom": 20, "band_gap_eV": 5.97, "magnetic_order_without_4f_moments": "none"}, "notes_on_the_results": {"notes": ["The remaining notes are on the crystal's structure and ground state.", "The crystal lies 20 meV per atom above another structure of this formula, one from the Materials Project in space group C2/c."], "on_the_method": {"known_error": "In our tests on 19 halides to which it gave over 6 eV, HSE06 was 2 eV narrower than the measured gap on average."}}, "run_times": {"this_property": ["Our DFT code, HSE06 single point with band energies (20 atoms, 8 k-points, bands at 6 k-points): 2.7 min on 16 vCPUs (Intel Xeon)."]}}